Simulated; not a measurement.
{"formula": "La2Rh4Sn3Bi", "space_group": "P-4m2", "property": "electric field gradients and quadrupole couplings", "method": {"name": "r²SCAN", "program": "dft", "known_error": "In our tests on 74 crystals, 83 quadrupole couplings of various elements lay typically 10% from the measured ones, and within 25% four times in five, though small ones can be far off."}, "notes": ["The gradients are for atoms at rest. Vzz is the tensor's principal value of largest size. A coupling is the size of eQVzz/h, for the isotope's tabulated quadrupole moment Q (Stone, IAEA, INDC(NDS)-0833, 2021, and for Bi arXiv:2503.19488). A site's number counts its element's sites in the structure's order. The gradients are calculated with harder PAW data than usual, which can change the gradients at elements other than Bi by about a tenth.", "Spin–orbit coupling is left out, which can move the gradients at and beside Sn and Bi. In our tests it moved some heavy elements' by next to nothing, and Bi's in Bi₂Se₃ by over half."], "values": {"sites": {"La": {"Vzz_1e21_V_per_m2": 4.25, "asymmetry": 0.66, "isotope": "139La", "quadrupole_coupling_size_MHz": 21.2, "highest_NQR_line_MHz": 4.33}, "Rh1": {"Vzz_1e21_V_per_m2": null}, "Rh2": {"Vzz_1e21_V_per_m2": null}, "Rh3": {"Vzz_1e21_V_per_m2": -2.88, "asymmetry": 0.26}, "Sn1": {"Vzz_1e21_V_per_m2": -14.3, "asymmetry": 0.0}, "Sn2": {"Vzz_1e21_V_per_m2": -7.15, "asymmetry": 0.02}, "Bi": {"Vzz_1e21_V_per_m2": -32.7, "asymmetry": 0.0, "Vzz_axis": "along c", "isotope": "209Bi", "quadrupole_coupling_size_MHz": 334, "highest_NQR_line_MHz": 55.6}}}, "structure": {"cell": {"a": 4.575, "c": 10.652}, "sites": [["La", "2g", 0, 0.5, 0.2455], ["Rh", "1a", 0, 0, 0], ["Rh", "1b", 0.5, 0.5, 0], ["Rh", "2g", 0, 0.5, 0.6324], ["Sn", "1c", 0.5, 0.5, 0.5], ["Sn", "2g", 0, 0.5, 0.8752], ["Bi", "1d", 0, 0, 0.5]], "relaxed_in": "r²SCAN", "starting_structure": "a calculated one from the Alexandria database"}, "ground_state": {"method": "r²SCAN", "program": "dft", "energy_above_hull_meV_per_atom": 70, "magnetic_order": "none"}, "notes_on_the_results": {"notes": ["In 10²¹ V/m², Vzz comes out as −0.04 (asymmetry 0.00) at Rh1 and under 0.005 in size at Rh2. That isn't given as a value, since it changes much with the k-points.", "By Löwdin's projections, Bi's p orbital along the axis of Vzz holds 1.20 electrons, and the two across it 1.03 each on average. These counts move charge from anions to cations, so they compare only between sites with like neighbours, and to about 0.03 electron. In our tests an imbalance of under 0.2 electron followed the gradient poorly.", "At La, Rh3, Sn1 and Sn2, a coarser mesh of k-points may change the gradient by up to a quarter, or by 0.04 × 10²¹ V/m² where it is small."]}, "run_times": {"this_property": ["r²SCAN single point with electric field gradients (10 atoms, 1,800 k-points, 800 eV cutoff): 98 s on 16 vCPUs (AMD EPYC).", "r²SCAN single point with electric field gradients (10 atoms, 784 k-points, 800 eV cutoff): 2.9 min on 4 vCPUs (AMD EPYC).", "r²SCAN single point (10 atoms, 512 k-points): 64 s on 4 vCPUs (AMD EPYC).", "Together these used 42 vCPU-minutes."]}}